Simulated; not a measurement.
{"formula": "CsYMnI6", "space_group": "P312", "property": "refractive index and optical absorption", "method": {"name": "r²SCAN+U+rVV10 by independent particles, moved to HSE06's gap, without excitons, local fields, phonons or spin–orbit coupling", "program": "dft", "known_error": "We have no test on magnets, and in our tests on 54 other crystals with direct gaps over 1.2 eV, it missed the refractive index measured below the gap by 3% on average."}, "notes": ["In a magnet one shift for all transitions is crude, and those within an ion's own shell, which colour many such crystals, are missing. If p, d or f levels of I form a band edge, spin–orbit coupling mixes them, which can brighten a weak or forbidden transition, though not one that parity forbids, and can shrink the spread between polarisations.", "Spin–orbit coupling, which is left out, narrows the band gap by an estimated 0.22 eV, and may move the onsets by as much.", "The onsets share the error of HSE06's gap. We have no test on such magnets, and in our tests on 44 magnetic insulators of 3d metals HSE06 missed the measured gap by 0.7 eV on average.", "The remaining notes are on the crystal's structure and ground state.", "In our tests on five chlorides and bromides, the gap in r²SCAN with a U was up to 1.5 eV too narrow.", "With spin–orbit coupling a gap in r²SCAN+U+rVV10 is usually too narrow, so it needn't be nearer the real one than the gap without.", "r²SCAN+U+rVV10 can choose the wrong magnetic order, or give one to a crystal that really has none."], "caution": "The crystal's structure or ground state is in some doubt; see the notes after the results.", "structure": {"cell": {"a": 7.594, "c": 8.597}, "sites": [["Cs", "1a", 0, 0, 0], ["Y", "1d", "1/3", "2/3", 0.5], ["Mn", "1f", "2/3", "1/3", 0.5], ["I", "6l", 0.3677, 0.0101, 0.3004]], "relaxed_in": "r²SCAN+U+rVV10 (U = 1.7 eV on Mn)", "starting_structure": "a calculated one from the Alexandria database"}, "values": {"refractive_index_at_long_wavelengths": 1.9, "electronic_permittivity": 3.6, "refractive_index_at_589_nm": 1.96, "refractive_index_at_589_nm_by_polarisation": {"across c": 1.97, "along c": 1.94}, "birefringence_at_long_wavelengths": 0.028, "birefringence_at_589_nm": 0.037, "abbe_number": 19, "onset_of_direct_absorption_at_1_per_μm_eV": 3.97, "onset_above_band_gap_eV": 0.11, "onset_of_direct_absorption_at_10_per_μm_eV": 4.41, "direct_absorption_at_589_nm_per_μm": 0, "efficiency_of_an_ideal_solar_cell_0.5_μm_thick_by_direct_absorption_percent": 0.1}, "ground_state": {"method": "r²SCAN+U+rVV10", "program": "dft", "energy_above_hull_meV_per_atom": 51, "magnetic_order": "ferromagnetic", "kind_of_order_is_decided_in_this_method": false}, "notes_on_the_results": {"notes": ["Every transition is moved up by 0.65 eV, which makes the least direct gap 3.87 eV, as in HSE06. That is also its band gap, to within 0.02 eV.", "The transition across r²SCAN+U+rVV10's least direct gap, at Γ, is weak: its Kane energy 2|p|²/m is 0.41 eV, as a mean over polarisations (0.61 across c and 0.00 along c). That is summed over the 2 transitions within about 0.03 eV of the lowest. The first transition at that point whose mean Kane energy is 1 eV or more lies 0.33 eV higher.", "Some polarisation reaches 1 per μm at 3.93 eV, and at 4.40 eV all of them do, a spread of 0.46 eV. By axis, it is first reached at 3.93 eV across c and 4.40 eV along c.", "Up to 11 eV, the mean ε₂, smoothed by 0.1 eV, has peaks of 3.7 at 5.1 eV and 5.3 at 7.3 eV.", "The remaining notes are on the crystal's structure and ground state.", "The magnetic order is undecided, since the lowest states are too close to rank with confidence. The spins lie 7.6 Å or more apart and hardly couple, so they would be paramagnetic at all but the lowest temperatures.", "The gap depends on the order: in r²SCAN+U+rVV10 and on the same k-points, another state, with opposed spins and no net moment, has a gap that is 0.13 eV wider."]}, "run_times": {"this_property": ["HSE06 single point with band energies (9 atoms, 3×3×3 k-mesh, bands at 6 k-points, spin-polarised): 89 s on 16 vCPUs (Intel Xeon).", "r²SCAN+U+rVV10 single point with independent-particle optics (9 atoms, 192 k-points, 151 bands, k·p interpolation between the k-points, spin-polarised): 2.2 min on 16 vCPUs (Intel Xeon).", "r²SCAN+U+rVV10 single point with independent-particle optics (9 atoms, 192 k-points, 1 k-point for the optics, 37 empty bands, spin-polarised): 90 s on 16 vCPUs (Intel Xeon).", "Together these used 83 vCPU-minutes."]}}